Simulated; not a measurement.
{"formula": "Cr3PtN", "space_group": "P-4m2", "property": "plasma frequency and Fermi velocity", "method": {"name": "r²SCAN", "program": "The DFT code and BoltzTraP2 26.3.1", "known_error": "In our tests on 28 metals, its plasma frequencies missed the measured ones by 13% in the median and were mostly too high, most of all in the magnets Fe and FeSn, at 1.7 and 2.6 times the measured."}, "notes": ["BoltzTraP2 interpolated the bands from 165 irreducible k-points. The sums over the Fermi surface are at 300 K, without spin–orbit coupling. The plasma frequency is Drude's, unscreened. All electrons are taken to have one mean free path λ, which isn't calculated. Correlations that make electrons heavier are left out.", "These are the figures of the magnetic order that is given, and can change much with that order.", "The remaining notes are on the crystal's structure and ground state.", "A non-collinear magnetic order, of which none was calculated, may be lower.", "r²SCAN can give a metal moments that are too large, or that the real one lacks, and can choose the wrong order.", "r²SCAN puts the magnetic metals Cr, Fe and Co too low in energy beside many of their compounds, so this crystal's energy above the hull may be too high."], "values": {"plasma_frequency_eV": 2.29, "rms_fermi_velocity_1e5_m_per_s": 1.78, "resistivity_times_mean_free_path_1e-16_ohm_m2": 18.3, "lowest_plasma_frequency_eV": 1.56, "highest_plasma_frequency_eV": 2.58, "resistivity_times_mean_free_path_along_best_axis_1e-16_ohm_m2": 14.9, "resistivity_times_mean_free_path_along_worst_axis_1e-16_ohm_m2": 33.8}, "structure": {"cell": {"a": 3.926, "c": 4.015}, "sites": [["Cr", "1a", 0, 0, 0], ["Cr", "2g", 0, 0.5, 0.473], ["Pt", "1b", 0.5, 0.5, 0], ["N", "1d", 0, 0, 0.5]], "relaxed_in": "r²SCAN", "starting_structure": "a calculated one from the Materials Project"}, "ground_state": {"method": "r²SCAN", "program": "dft", "energy_above_hull_meV_per_atom": 18, "magnetic_order": "antiferromagnetic"}, "notes_on_the_results": {"notes": ["The plasma frequency is 2.58 eV in the ab plane and 1.56 along c, with a root mean square of 2.29.", "The resistivity times λ is 14.9 × 10⁻¹⁶ Ω m² in the ab plane and 33.8 along c, with a harmonic mean of 18.3.", "The remaining notes are on the crystal's structure and ground state.", "The crystal's relaxation began in space group Pm-3m with 5 atoms in the primitive cell, and didn't keep that symmetry."]}, "run_times": {"this_property": ["r²SCAN single point with band energies, 3 runs (10 atoms, 726 k-points, spin-polarised): from 12 s (bands at 72 k-points) to 22 s (bands at 165 k-points) on 16 vCPUs (AMD EPYC), summing to 54 s.", "BoltzTraP2, band interpolation and Boltzmann transport, 2 runs (10 atoms, 12 bands): 3 s (72 irreducible k-points) and 4 s (165 irreducible k-points) on 4 vCPUs (AMD EPYC).", "Together these used 15 vCPU-minutes."]}}